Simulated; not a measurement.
{"formula": "Ca3CuZn8", "space_group": "R3m", "property": "orbital make-up of the electronic states", "method": {"name": "r²SCAN, with Löwdin's projections of the states", "program": "our DFT code", "known_error": "In our tests on 61 crystals, our DFT code and VASP agreed within 0.05 eV on a centre and 1 point on a share nine times in ten, but another choice of orbitals often changes a share by 10 to 60% of itself, and typically moves a centre by 0.1 eV, or by 0.3 for an early metal's d and 0.7 for a metal's p."}, "notes": ["Our DFT code projects the states on free atoms' orbitals, made orthogonal by Löwdin's method, and our own script averages over energy, so counts and shares are approximate.", "A shell's centre is the mean energy of the middle 80% of its filled states, over all its element's atoms, and its marks are the means around their 10% and 90% points. Its count includes its share of the bonds, so a formally empty shell has one too.", "In our tests against measurement (in arXiv:1505.05245 and arXiv:2007.11150), r²SCAN put the d states of Zn and Cd 1.6 to 3.2 eV too high.", "Energies are from the Fermi level, and states are counted down to −12 eV, or −17 for Zn 3d. A shell may have gaps between its marks, so its centre is a mean and needn't be a level. Weight in a distant band can pull a mark far out, and the centre too.", "Densities of states are of both spins, and are converged to about 5%, except beside narrow peaks and in dips. Those at the Fermi level are averaged over about 0.1 eV, so beside a steep edge they take in its tail.", "The empty d shell of Ca is projected on for the shares, and not for the counts.", "The d shell of Ca is wide enough to take in part of the neighbours' states, so its weight at the Fermi level can be too high."], "caution": "Some of these results are doubtful; see the notes after them.", "values": {"filled_shells": {"Cu 3d": {"electrons_per_atom": 9.8, "centre_eV": -2.71, "lower_mark_eV": -3.1, "upper_mark_eV": -2.3}, "Zn 3d": {"electrons_per_atom": 10.0, "centre_eV": -7.51, "lower_mark_eV": -8.0, "upper_mark_eV": -7.1}}, "states_at_the_fermi_level_per_eV_per_atom": 0.37, "mean_states_per_eV_per_atom_in_ranges_from_the_fermi_level": {"−1.5 to 0 eV": 0.38, "−0.3 to 0 eV": 0.41, "0 to 0.3 eV": 0.37, "0 to 1.5 eV": 0.38}, "shares_at_the_fermi_level_percent": {"Ca 3d": 35, "Cu 3d": 2, "Zn 3d": 1, "the rest": 62}, "states_at_the_fermi_level_per_eV_per_atom_of_its_element": {"Ca 3d": 0.53, "Cu 3d": 0.079, "Zn 3d": 0.008}}, "structure": {"cell": {"a": 5.36, "c": 26.108}, "sites": [["Ca", "3a", 0, 0, 0], ["Ca", "3a", 0, 0, 0.1272], ["Ca", "3a", 0, 0, 0.5103], ["Cu", "3a", 0, 0, 0.6393], ["Zn", "3a", 0, 0, 0.3147], ["Zn", "3a", 0, 0, 0.8167], ["Zn", "9b", 0.1668, 0.8332, 0.9008], ["Zn", "9b", 0.1685, 0.8315, 0.3962]], "relaxed_in": "r²SCAN", "starting_structure": "a calculated one from the Alexandria database"}, "ground_state": {"method": "r²SCAN", "program": "our DFT code", "energy_above_hull_meV_per_atom": 112, "magnetic_order": "none"}, "notes_on_the_results": {"notes": ["Within 1.5 eV of the Fermi level the density of states, per eV and atom and averaged over about 0.1 eV, is highest (0.47) at +1.20 eV. Within 1.5 eV of the Fermi level it is lowest (0.29) at −1.30 eV.", "The rest of the states lies in shells that aren't named, such as most elements' outer s, or in no orbital, as between the atoms. At the Fermi level it is so large that the named shells are a poor description. Most metals' empty p shells aren't projected on, so their neighbours' counts and shares take in part of that weight."]}, "run_times": {"this_property": ["Our DFT code, r²SCAN single point with density of states, 2 runs (12 atoms, 8×8×8 k-mesh, 15×15×15 k-mesh for the density of states): 2.3 to 2.4 min each on 16 vCPUs (Intel Xeon).", "Of these, the runs added for the analysis of the shells (methods run: r²SCAN) used 38 vCPU-minutes.", "Of these, the runs added for the analysis of the Fermi level (methods run: r²SCAN) used 37 vCPU-minutes.", "A calculation may also rest on runs that weren't added for it."]}}